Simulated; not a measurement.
{"formula": "MnZrSe4", "space_group": "P2/m", "property": "altermagnetism and spin splitting", "method": {"name": "r²SCAN+rVV10", "program": "dft", "known_error": "Its classing of a given order agreed with a second analysis for all 137 antiferromagnets in our tests, so it is as sure as the calculated order and structure."}, "notes": ["These values belong to the calculated collinear order, which may well not be the real one, and another order would have others.", "The remaining notes are on the crystal's structure and ground state.", "r²SCAN+rVV10 can give a metal moments that are too large, or that the real one lacks, and can choose the wrong order."], "caution": "The crystal's structure or ground state is in some doubt; see the notes after the results.", "values": {"is_altermagnet": false, "largest_spin_moment_within_a_sphere_μB": 3.28}, "structure": {"cell": {"a": 6.282, "b": 3.687, "c": 6.054, "beta": 90.74}, "sites": [["Mn", "1a", 0, 0, 0], ["Zr", "1e", 0.5, 0.5, 0], ["Se", "2m", 0.315, 0, 0.7414], ["Se", "2n", 0.1468, 0.5, 0.2411]], "relaxed_in": "r²SCAN+rVV10", "starting_structure": "a calculated one from the Alexandria database"}, "ground_state": {"method": "r²SCAN+rVV10", "program": "dft", "energy_above_hull_meV_per_atom": 79, "magnetic_order": "antiferromagnetic", "kind_of_order_is_decided_in_this_method": false}, "notes_on_the_results": {"notes": ["In the calculated order, spins are parallel out to 6.05 Å, and opposed in all of the Mn–Mn pairs at 6.28 Å and in none at 7.09 Å. The real crystal's pattern can be another.", "It isn't an altermagnet, since a translation takes one spin's atoms to the other's, which makes the two spins' bands the same at every k-point. None of the orders that were searched is one.", "The remaining notes are on the crystal's structure and ground state.", "The magnetic order is undecided, since the lowest states are too close to rank with confidence.", "The ground state's bands, in r²SCAN+rVV10, touch or overlap only slightly, and that functional can close a real gap."]}}